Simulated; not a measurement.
{"series": "The ions of HfCl₄₋ₙ(NMe2)ₙ, in the gas", "what_changes": "the number of Cl ligands that NMe2 replaces, n", "about": "These values are gathered from the members' own records, and the series may have further members that aren't given here. A pair of members is compared in the methods that have both. The methods disagree on it if two put it in opposite orders, each by more than any stated margin, and it's otherwise too close to tell if one is within that margin. Signs are counted likewise. A percentage is null where the mean size is within the margin. Agreement between methods doesn't show that they're right.", "quantities": [{"quantity": "the vertical ionisation energy, in eV", "methods_and_checks": ["Single points in PySCF, in a triple-zeta basis with diffuse functions (quadruple zeta for CCSD(T)), on ωB97X-D3(BJ) structures, with a shared spin–orbit shift and, unless the value is vertical, zero-point energy. A member may never have been made. The check that follows covers only the members that are marked as within it. On 24 measured vertical ionisation energies of transition metals' compounds (d⁰ and d¹⁰ halides and oxides, metallocenes and two carbonyls), ωB97M-V is off by a mean of 0.22 eV (2.3%), which passes the limit of 5% that was set beforehand, as do its trends."], "members": [{"member": "HfCl4", "ωB97M-V": 11.99, "PBE0-D3(BJ)": 11.47, "r²SCAN-D4": 11.15, "B2GP-PLYP-D3(BJ)": 11.83, "CCSD(T)": 12.06}, {"member": "HfCl3(NMe2)", "ωB97M-V": 9.14, "PBE0-D3(BJ)": 8.97, "r²SCAN-D4": 8.84, "B2GP-PLYP-D3(BJ)": 9.17, "CCSD(T)": 9.28}, {"member": "HfCl2(NMe2)2", "ωB97M-V": 8.53, "PBE0-D3(BJ)": 8.34, "r²SCAN-D4": 8.09, "B2GP-PLYP-D3(BJ)": 8.53}, {"member": "HfCl(NMe2)3", "ωB97M-V": 8.18, "PBE0-D3(BJ)": 7.82, "r²SCAN-D4": 7.49, "B2GP-PLYP-D3(BJ)": 8.16}, {"member": "Hf(NMe2)4", "ωB97M-V": 7.58, "PBE0-D3(BJ)": 7.06, "r²SCAN-D4": 6.7, "B2GP-PLYP-D3(BJ)": 7.54}], "agreement": {"margin": 0.05, "all methods": {"on_each_member's_sign": {"agree": 5, "disagree": 0}, "on_each_pair's_order": {"agree": 10, "disagree": 0}}, "PBE0-D3(BJ) against ωB97M-V": {"on_each_member's_sign": {"agree": 5, "disagree": 0}, "on_each_pair's_order": {"agree": 10, "disagree": 0}, "mean_difference": -0.352, "mean_absolute_difference_as_percent_of_the_mean_size": 3.9, "mean_absolute_difference_in_changes_between_members_as_percent_of_their_mean_size": 10.5}, "r²SCAN-D4 against ωB97M-V": {"on_each_member's_sign": {"agree": 5, "disagree": 0}, "on_each_pair's_order": {"agree": 10, "disagree": 0}, "mean_difference": -0.63, "mean_absolute_difference_as_percent_of_the_mean_size": 6.9, "mean_absolute_difference_in_changes_between_members_as_percent_of_their_mean_size": 16.0}, "B2GP-PLYP-D3(BJ) against ωB97M-V": {"on_each_member's_sign": {"agree": 5, "disagree": 0}, "on_each_pair's_order": {"agree": 10, "disagree": 0}, "mean_difference": -0.038, "mean_absolute_difference_as_percent_of_the_mean_size": 0.6, "mean_absolute_difference_in_changes_between_members_as_percent_of_their_mean_size": 4.3}, "CCSD(T) against ωB97M-V": {"on_each_member's_sign": {"agree": 2, "disagree": 0}, "on_each_pair's_order": {"agree": 1, "disagree": 0}, "mean_difference": 0.105, "mean_absolute_difference_as_percent_of_the_mean_size": 1.0, "mean_absolute_difference_in_changes_between_members_as_percent_of_their_mean_size": 2.5}}}, {"quantity": "the adiabatic ionisation energy, in eV", "methods_and_checks": ["Single points in PySCF, in a triple-zeta basis with diffuse functions (quadruple zeta for CCSD(T)), on ωB97X-D3(BJ) structures, with a shared spin–orbit shift and, unless the value is vertical, zero-point energy. A member may never have been made. Each ion has the lowest form that any start reached. Other isomers weren't searched for, and may lie lower. The check that follows covers only the members that are marked as within it. On 23 measured adiabatic ionisation energies of transition metals' compounds (small oxides, carbonyls, Cp compounds and three monofluorides), ωB97M-V is off by a mean of 0.22 eV (2.9%), which passes the limit of 5% that was set beforehand, as do its trends."], "members": [{"member": "HfCl4", "ωB97M-V": 11.42, "PBE0-D3(BJ)": 11.23, "r²SCAN-D4": 11.2, "B2GP-PLYP-D3(BJ)": 11.41, "CCSD(T)": 11.51}, {"member": "HfCl3(NMe2)", "ωB97M-V": 8.55, "PBE0-D3(BJ)": 8.41, "r²SCAN-D4": 8.34, "B2GP-PLYP-D3(BJ)": 8.58, "CCSD(T)": 8.66}, {"member": "HfCl2(NMe2)2", "ωB97M-V": 7.9, "PBE0-D3(BJ)": 7.65, "r²SCAN-D4": 7.51, "B2GP-PLYP-D3(BJ)": 7.85}, {"member": "HfCl(NMe2)3", "ωB97M-V": 7.47, "PBE0-D3(BJ)": 7.25, "r²SCAN-D4": 7.12, "B2GP-PLYP-D3(BJ)": 7.43}, {"member": "Hf(NMe2)4", "ωB97M-V": 6.95, "PBE0-D3(BJ)": 6.75, "r²SCAN-D4": 6.57, "B2GP-PLYP-D3(BJ)": 6.89}], "agreement": {"margin": 0.05, "all methods": {"on_each_member's_sign": {"agree": 5, "disagree": 0}, "on_each_pair's_order": {"agree": 10, "disagree": 0}}, "PBE0-D3(BJ) against ωB97M-V": {"on_each_member's_sign": {"agree": 5, "disagree": 0}, "on_each_pair's_order": {"agree": 10, "disagree": 0}, "mean_difference": -0.2, "mean_absolute_difference_as_percent_of_the_mean_size": 2.4, "mean_absolute_difference_in_changes_between_members_as_percent_of_their_mean_size": 2.5}, "r²SCAN-D4 against ωB97M-V": {"on_each_member's_sign": {"agree": 5, "disagree": 0}, "on_each_pair's_order": {"agree": 10, "disagree": 0}, "mean_difference": -0.31, "mean_absolute_difference_as_percent_of_the_mean_size": 3.7, "mean_absolute_difference_in_changes_between_members_as_percent_of_their_mean_size": 5.2}, "B2GP-PLYP-D3(BJ) against ωB97M-V": {"on_each_member's_sign": {"agree": 5, "disagree": 0}, "on_each_pair's_order": {"agree": 10, "disagree": 0}, "mean_difference": -0.026, "mean_absolute_difference_as_percent_of_the_mean_size": 0.4, "mean_absolute_difference_in_changes_between_members_as_percent_of_their_mean_size": 2.2}, "CCSD(T) against ωB97M-V": {"on_each_member's_sign": {"agree": 2, "disagree": 0}, "on_each_pair's_order": {"agree": 1, "disagree": 0}, "mean_difference": 0.1, "mean_absolute_difference_as_percent_of_the_mean_size": 1.0, "mean_absolute_difference_in_changes_between_members_as_percent_of_their_mean_size": 0.7}}}, {"quantity": "the adiabatic electron affinity, in eV", "methods_and_checks": ["Single points in PySCF, in a triple-zeta basis with diffuse functions (quadruple zeta for CCSD(T)), on ωB97X-D3(BJ) structures, with a shared spin–orbit shift and, unless the value is vertical, zero-point energy. A member may never have been made. Each ion has the lowest form that any start reached. Other isomers weren't searched for, and may lie lower. The check that follows covers only the members that are marked as within it. On 36 measured adiabatic electron affinities of transition metals' compounds (mostly oxides and carbonyls, with only two halides), ωB97M-V is off by a mean of 0.20 eV (9.8%), which passes the limit of 12% that was set beforehand, as do its trends."], "members": [{"member": "HfCl4", "ωB97M-V": 1.18, "PBE0-D3(BJ)": 1.12, "r²SCAN-D4": 1.12, "B2GP-PLYP-D3(BJ)": 1.07, "CCSD(T)": 1.14}, {"member": "HfCl3(NMe2)", "ωB97M-V": 0.6, "PBE0-D3(BJ)": 0.6, "r²SCAN-D4": 0.62, "B2GP-PLYP-D3(BJ)": 0.5, "CCSD(T)": 0.57}, {"member": "HfCl2(NMe2)2", "ωB97M-V": 0.09, "PBE0-D3(BJ)": 0.14, "r²SCAN-D4": 0.18, "B2GP-PLYP-D3(BJ)": 0.01}, {"member": "HfCl(NMe2)3", "note": "In ωB97M-V the anion lies above the neutral and a free electron, so it's at best metastable.", "ωB97M-V": -0.43, "PBE0-D3(BJ)": -0.4, "r²SCAN-D4": -0.34, "B2GP-PLYP-D3(BJ)": -0.5}, {"member": "Hf(NMe2)4", "note": "In ωB97M-V the anion lies above the neutral and a free electron, so it's at best metastable.", "ωB97M-V": -0.72, "PBE0-D3(BJ)": -0.66, "r²SCAN-D4": -0.55, "B2GP-PLYP-D3(BJ)": -0.73}], "agreement": {"margin": 0.05, "all methods": {"on_each_member's_sign": {"agree": 4, "disagree": 0, "too_close_to_tell": 1}, "on_each_pair's_order": {"agree": 10, "disagree": 0}}, "PBE0-D3(BJ) against ωB97M-V": {"on_each_member's_sign": {"agree": 5, "disagree": 0}, "on_each_pair's_order": {"agree": 10, "disagree": 0}, "mean_difference": 0.016, "mean_absolute_difference_as_percent_of_the_mean_size": 6.6, "mean_absolute_difference_in_changes_between_members_as_percent_of_their_mean_size": 6.0}, "r²SCAN-D4 against ωB97M-V": {"on_each_member's_sign": {"agree": 5, "disagree": 0}, "on_each_pair's_order": {"agree": 10, "disagree": 0}, "mean_difference": 0.062, "mean_absolute_difference_as_percent_of_the_mean_size": 14.2, "mean_absolute_difference_in_changes_between_members_as_percent_of_their_mean_size": 11.0}, "B2GP-PLYP-D3(BJ) against ωB97M-V": {"on_each_member's_sign": {"agree": 4, "disagree": 0, "too_close_to_tell": 1}, "on_each_pair's_order": {"agree": 10, "disagree": 0}, "mean_difference": -0.074, "mean_absolute_difference_as_percent_of_the_mean_size": 12.3, "mean_absolute_difference_in_changes_between_members_as_percent_of_their_mean_size": 4.8}, "CCSD(T) against ωB97M-V": {"on_each_member's_sign": {"agree": 2, "disagree": 0}, "on_each_pair's_order": {"agree": 1, "disagree": 0}, "mean_difference": -0.035, "mean_absolute_difference_as_percent_of_the_mean_size": 3.9, "mean_absolute_difference_in_changes_between_members_as_percent_of_their_mean_size": 1.7}}}, {"quantity": "the peak of the total cross section for ionisation by electrons, in Å²", "methods_and_checks": ["The binary-encounter-Bethe (BEB) model, on PySCF's Hartree–Fock orbitals with its threshold moved to DFT's ionisation energy, or on G₀W₀'s levels from ωB97X-D3(BJ). Both have core potentials beyond Ne. On 1 measured peak cross section of a transition metal's compound, BEB on Hartree–Fock's levels is off by 0.30 Å² (2.0%), but that is too few to judge."], "members": [{"member": "HfCl4", "BEB on Hartree–Fock's levels": 15.4, "BEB on G₀W₀'s levels": 17.0}, {"member": "HfCl3(NMe2)", "BEB on Hartree–Fock's levels": 19.8, "BEB on G₀W₀'s levels": 22.5}, {"member": "HfCl2(NMe2)2", "BEB on Hartree–Fock's levels": 24.8, "BEB on G₀W₀'s levels": 28.3}, {"member": "HfCl(NMe2)3", "BEB on Hartree–Fock's levels": 30.8, "BEB on G₀W₀'s levels": 34.4}, {"member": "Hf(NMe2)4", "BEB on Hartree–Fock's levels": 35.7, "BEB on G₀W₀'s levels": 40.8}], "agreement": {"BEB on G₀W₀'s levels against BEB on Hartree–Fock's levels": {"on_each_member's_sign": {"agree": 5, "disagree": 0}, "on_each_pair's_order": {"agree": 10, "disagree": 0}, "mean_difference": 3.3, "mean_absolute_difference_as_percent_of_the_mean_size": 13.0, "mean_absolute_difference_in_changes_between_members_as_percent_of_their_mean_size": 15.3}}}, {"quantity": "the mean static electronic polarisability, in Å³", "methods_and_checks": ["ωB97M-V without its VV10 term, in PySCF, with all electrons in x2c-TZVPPall and diffuse functions. The polarisability is the electronic part alone, from the dipole in small static fields. The check that follows covers only the members that are marked as within it. On 16 measured polarisabilities (of hydrides, halides, three metallocenes and OsO4), ωB97M-V is off by a mean of 0.31 Å³ (3.6%), which passes the limit of 6% that was set beforehand, as do its trends."], "members": [{"member": "HfCl4", "ωB97M-V": 13.9}, {"member": "HfCl3(NMe2)", "ωB97M-V": 17.2}, {"member": "HfCl2(NMe2)2", "ωB97M-V": 20.6}, {"member": "HfCl(NMe2)3", "ωB97M-V": 23.9}, {"member": "Hf(NMe2)4", "ωB97M-V": 27.3}]}]}